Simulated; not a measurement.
{"formula": "Ac6PuO12", "space_group": "R-3", "property": "orbital make-up of the electronic states", "method": {"name": "r²SCAN+U (U = 1 eV on Pu), with Löwdin's projections of the states", "program": "dft", "known_error": "We haven't tested it with a U on an f shell, and without a U another choice of orbitals often changes a share by 10 to 60% of itself, and typically moves a centre by 0.1 eV, or by 0.3 for an early metal's d and 0.7 for a metal's p."}, "notes": ["The DFT code projects the states on free atoms' orbitals, made orthogonal by Löwdin's method, and our own script averages over energy, so counts and shares are approximate.", "A shell's centre is the mean energy of the middle 80% of its filled states, over all its element's atoms, and its marks are the means around their 10% and 90% points. Its count includes its share of the bonds, so a formally empty shell has one too.", "What a shell has below the lowest energy that is counted, as in the 2s bands of N, O and F, is left out, so its count can be short.", "Energies are from the valence-band top, and states are counted down to −12 eV. A shell may have gaps between its marks, so its centre is a mean and needn't be a level. Weight in a distant band can pull a mark far out, and the centre too.", "The U lowers the filled states of the shell that it acts on and raises the empty ones, so these figures depend on its size.", "In reality the 5f states of Pu are much changed by spin–orbit coupling and by correlation, which are left out, so their figures are only a rough guide.", "The shares of the highest filled and the lowest empty state are means over any states that are degenerate with them. Those within 0.3 eV can differ, since a flatter band nearby can outweigh that state.", "The rest of the states lies in shells that aren't named, such as most elements' outer s, or in no orbital, as between the atoms. Most metals' empty p shells aren't projected on, so their neighbours' counts and shares take in part of that weight.", "The d shells of Ac and Pu are wide enough to take in part of the neighbours' states, so their weight in the filled states can be too high.", "The f shell of Ac is empty in the free atom, so its count is mixed in from other states, and its weight in the filled states depends much on the projection.", "The remaining notes are on the crystal's structure and ground state.", "r²SCAN+U can choose the wrong magnetic order, or give one to a crystal that really has none."], "caution": "The crystal's structure or ground state is in some doubt; see the notes after the results.", "structure": {"cell": {"a": 10.787, "c": 10.315}, "sites": [["Ac", "18f", 0.0462, 0.2537, 0.6488], ["Pu", "3a", 0, 0, 0], ["O", "18f", 0.038, 0.2275, 0.4048], ["O", "18f", 0.0412, 0.1836, 0.8955]], "relaxed_in": "r²SCAN+U (U = 1 eV on Pu)", "starting_structure": "a calculated one from the Alexandria database"}, "values": {"filled_shells": {"Ac 6d": {"electrons_per_atom": 1.1, "centre_eV": -2.01, "lower_mark_eV": -3.2, "upper_mark_eV": -0.9}, "Ac 5f": {"electrons_per_atom": 0.4, "centre_eV": -1.38, "lower_mark_eV": -3.7, "upper_mark_eV": -0.4}, "Pu 6d": {"electrons_per_atom": 1.6, "centre_eV": -3.24, "lower_mark_eV": -3.6, "upper_mark_eV": -2.4}, "Pu 5f": {"electrons_per_atom": 4.7, "centre_eV": -1.92, "lower_mark_eV": -2.9, "upper_mark_eV": -0.4}, "O 2p": {"electrons_per_atom": 4.6, "centre_eV": -1.74, "lower_mark_eV": -3.2, "upper_mark_eV": -0.6}}, "shares_within_0.3_eV_of_the_valence_band_top_percent": {"O 2p": 60, "Pu 5f": 29, "Ac 5f": 4, "Ac 6d": 2, "the rest": 5}, "shares_within_0.3_eV_of_the_conduction_band_bottom_percent": {"Pu 5f": 74, "O 2p": 20, "Ac 6d": 2, "Ac 5f": 1, "the rest": 3}, "shares_of_the_highest_filled_state_percent": {"O 2p": 49, "Pu 5f": 44, "Ac 6d": 2, "Ac 5f": 2, "the rest": 3}, "shares_of_the_lowest_empty_state_percent": {"Pu 5f": 74, "O 2p": 19, "Ac 6d": 2, "Ac 5f": 1, "the rest": 3}, "other_spins_edge_below_the_valence_band_top_eV": 0.29, "other_spins_edge_above_the_conduction_band_bottom_eV": 0.73, "top_and_bottom_have_opposite_spins": false}, "ground_state": {"method": "r²SCAN+U", "program": "dft", "energy_above_hull_meV_per_atom": 0, "magnetic_order": "ferromagnetic", "kind_of_order_is_decided_in_this_method": false}, "notes_on_the_results": {"notes": ["The remaining notes are on the crystal's structure and ground state.", "The ground state's moments on plutonium are the spins alone, without the orbital moments that spin–orbit coupling brings. The real moments on plutonium, and their order, may be quite different, or they may vanish.", "The magnetic order is undecided, since the lowest states are too close to rank with confidence. The spins lie 7.1 Å or more apart and hardly couple, so they would be paramagnetic at all but the lowest temperatures.", "The gap depends on the order: in r²SCAN+U and on the same k-points, another state, with opposed spins and no net moment, has a gap that is 0.09 eV wider.", "An order of the f orbitals shifts atoms by up to 0.02 Å, which is averaged out in the structure that is given.", "The electrons with a U may settle in several states, and this is the lowest that a search found in this cell."]}, "run_times": {"this_property": ["r²SCAN+U single point with density of states (19 atoms, 4×4×4 k-mesh, 8×8×8 k-mesh for the density of states, spin-polarised): 9.5 min on 16 vCPUs (Intel Xeon)."]}}